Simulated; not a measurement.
{"formula": "Cu2CdSiSe4", "space_group": "Pmn2_1", "property": "point defect", "of": {"defect": "Dy on Cd's site"}, "method": {"name": "HSE06 supercell at one k-point, with the atoms held where r²SCAN left them after a search in PBEsol, and corrected for its size, with the 4f electrons of Dy held in the core, as many as Dy³⁺ has", "program": "VASP 6.6.1, with our DFT code for the band gap and the permittivities, and pydefect 0.10.1 for the correction", "known_error": "This sort of defect wasn't checked systematically, but donors' levels deeper than 0.1 eV were 0.3 eV from measured ones on average, and anion vacancies' 0.5 eV; any level at which the 4f shell of Dy gains or loses an electron is missing, and so is any charge that needs one."}, "notes": ["Charges from +1 to −1 were calculated, in a supercell of 48 atoms whose images lie 9.5 Å apart. There, at one mean-value k-point, away from Γ, VASP relaxed eleven defect structures with PBEsol, and then, with r²SCAN, the best at each charge that the defect held. A relaxation stops, often at its first step in the second functional, once it is predicted to gain under 4 meV more in the first or 8 meV in the second, and that gain is counted. One that runs out of steps may have up to 50 meV left. The size correction (after Kumagai and Oba) uses a static permittivity of 10.0 to 11.0 by axis.", "The 4f electrons of Dy are held in the core, so any band edge, level or trapping that they would bring is left out.", "A DX centre isn't ruled out, since the search has missed that deep state of charge −1 in other such donors. Only the nearest neighbours are listed, so longer bonds may be left out.", "A shallow level's depth isn't the hybrid's own, since the model takes its mass and permittivity from the study in r²SCAN.", "The remaining notes are on the crystal's structure and ground state.", "r²SCAN puts Cu's and Ag's filled d levels too high, so such a compound's gap is typically 0.6 to 1.1 eV too narrow, and can close."], "values": {"host_band_gap_eV": 1.57, "stable_charges": [1, 0], "further_charges_may_be_stable": true, "transition_levels": [{"charges": "+1/0", "above_valence_band_eV": 1.55, "below_conduction_band_eV": 0.02, "kind": "shallow donor"}]}, "structure": {"cell": {"a": 8.016, "b": 6.809, "c": 6.569}, "sites": [["Cu", "4b", 0.2521, 0.1755, 0], ["Cd", "2a", 0, 0.6514, 0.0052], ["Si", "2a", 0, 0.3218, 0.5073], ["Se", "2a", 0, 0.2924, 0.1576], ["Se", "2a", 0, 0.6474, 0.6003], ["Se", "4b", 0.2277, 0.1572, 0.635]], "relaxed_in": "r²SCAN", "starting_structure": "a calculated one from the Materials Project"}, "ground_state": {"method": "r²SCAN", "program": "our DFT code", "energy_above_hull_meV_per_atom": 0, "magnetic_order": "none"}, "notes_on_the_results": {"notes": ["VASP then ran HSE06 on three of the defect's structures and on the perfect cell, with the atoms held. Those are the states that were stable in r²SCAN or might become so, and the hybrid hasn't tested any other charge. The valence-band top is the perfect cell's highest level, moved by r²SCAN's step from its k-point to the true top, and the gap of 1.6 eV is HSE06's by our DFT code.", "As the Fermi level rises through the gap, the defect's charge goes from +1 to 0. (+1/0) is shallow: no deeper state of its electron was found, and a hydrogen-like model with a calculated band mass of 0.14 free-electron masses binds it by roughly 0.017 eV. No negative state was found to be stable in the gap (though the crossing (+1/−1) lies only 0.24 eV inside the conduction band).", "Counting from the valence-band top, the study from r²SCAN's energies, in the same gap, has (+1/0) shallow, about 0.017 eV from the conduction-band bottom by a hydrogen-like model.", "At a charge of +1, it has 6 Se at 2.70 to 3.14 Å and 4 Cu at 2.95 to 3.27 Å, where Cd had 4 Se at 2.64 to 2.68 Å, and lies 1.9 Å off the site."]}, "run_times": {"this_property": ["Our DFT code, r²SCAN single point (16 atoms, 36 k-points): 22 s on 4 vCPUs (AMD EPYC).", "Our DFT code, HSE06 single point with band energies (16 atoms, 54 k-points, bands at 1 k-point): 3.5 min on 16 vCPUs (AMD EPYC).", "Our DFT code, r²SCAN single point with band energies (16 atoms, 54 k-points, bands at 4 k-points): 33 s on 4 vCPUs (AMD EPYC).", "Our DFT code, r²SCAN DFPT Γ-point phonons, permittivity and Born charges with their ground state (16 atoms, 120 k-points, further k-points of its own for the field's response): 5.0 min on 16 vCPUs (AMD EPYC).", "pydefect, finite-size charge corrections, 12 runs: 2 s each on 4 vCPUs, summing to 24 s.", "Its runs, timed or not, include those on the perfect crystal, and the semilocal search for the defect's structures."]}}